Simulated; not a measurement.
{"formula": "SrCaBiI", "space_group": "R-3m", "property": "band gap", "method": {"name": "HSE06, without phonons or spin–orbit coupling, but for the values that name the coupling", "program": "dft", "known_error": "In our tests on 56 compounds of Tl, Pb or Bi, HSE06 without spin–orbit coupling missed the measured gap by 0.5 eV on average, and was usually too wide."}, "notes": ["The change that spin–orbit coupling makes to the gap is from HSE06 made self-consistent with it.", "In our tests on 16 gaps under 4 eV, HSE06 with the coupling was 0.2 eV narrower than measured on average, and it can be 1 eV narrower in an ionic crystal.", "Coordinates of k are in the reciprocal axes of the conventional cell."], "structure": {"cell": {"a": 5.126, "c": 42.659}, "sites": [["Sr", "6c", 0, 0, 0.0965], ["Ca", "6c", 0, 0, 0.306], ["Bi", "6c", 0, 0, 0.3837], ["I", "6c", 0, 0, 0.2013]], "relaxed_in": "r²SCAN+rVV10", "starting_structure": "a calculated one from the Alexandria database"}, "values": {"band_gap_eV": 2.46, "gap_type": "indirect", "valence_top_at": "zone-boundary point k = (0, 0, 1.5)", "conduction_bottom_at": "zone-boundary point k = (0, 0.5, 1)", "least_direct_gap_eV": 2.54, "least_direct_gap_at": "Γ", "band_gap_with_spin_orbit_eV": 1.95, "least_direct_gap_with_spin_orbit_eV": 2.06}, "ground_state": {"method": "r²SCAN+rVV10", "program": "dft", "energy_above_hull_meV_per_atom": 48, "band_gap_eV": 2.16, "band_gap_with_spin_orbit_eV": 1.71, "magnetic_order": "none"}, "run_times": {"this_property": ["HSE06 single point with band energies, 2 runs (8 atoms): 15 s (16 k-points, bands at 1 k-point) and 46 s (49 k-points, bands at 4 k-points) on 16 vCPUs (Intel Xeon).", "HSE06+SOC single point with band energies (8 atoms, 16 k-points, bands at 1 k-point): 97 s on 16 vCPUs (Intel Xeon).", "Together these used 42 vCPU-minutes."]}}